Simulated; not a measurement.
{"material": "amorphous Sm₀.₈Sc₀.₂O₁.₅ on 4H-SiC", "family": "amorphous insulators on GaN and silicon carbide", "design": {"channel": "4H-SiC", "host": "Sm", "guest": "Sc", "share": 0.2, "nitrogen": 0}, "what": "one periodic stack of partly crystallised Sm₀.₈Sc₀.₂O₁.₅ and 4H-SiC(0001), with two interfaces", "formula": "Sc7Sm29C120H24O66Si120", "method": "Quenched from the melt with the learned potential PET-MAD, and partly relaxed in r²SCAN (our DFT code) with the channel's inner planes held. The barriers use this stack's line-up, HSE06 edges for the channel, and dielectric-dependent PBE0 edges for the vibrating glass. The channel is two mirrored halves, whose backs are capped with hydrogen and face each other across a gap.", "check_against_measurements": {"summary": "Barriers for holes were compared with 18 photoemission values from three groups, mostly of simple oxides on GaN. A change of insulator within one group's values was 0.63 eV off, against 1.03 eV for predicting no change, but among the metal oxides alone it was hardly better than predicting no change. Barriers for electrons failed the same check (1.6 eV off, no better than no change), and oxynitrides, the interface's own dipole and the other properties are unchecked.", "properties": {"barrier for holes": {"bar": "missed, with an error in a change of 0.63 eV, where 0.5 was allowed and predicting no change gives 1.03", "least_change_taken_as_resolved": "0.65 eV"}}, "failed": {"barrier for electrons": "an error in a change of 1.63 eV, against a bar of 0.50 and 1.60 for predicting no change"}}, "known_limit": "Against 12 measured cases on GaN and SiC, ten of this method's conduction edges were within about 0.8 eV, as often high as low. MgO's was about 3 eV too low, and that of an oxide of Al and Ti 1.5 eV too high. So a change in the barrier for electrons between insulators was no better than predicting none. Where our DFT code holds a lanthanide's 4f shell in the core, it uses pslibrary's PAW files with an added f projector. That projector was set by agreement with VASP, so a repeat in VASP isn't wholly independent.", "caveats": ["The learned potential treated Sm as Y. DFT has Sm with its 4f shell in the core, so the edges leave out any 4f levels.", "By our own rule, a cell is partly crystallised if its cations' strongest Bragg peak is over half a perfect crystal's. Glassy ones have 0.15 to 0.4 of it, and some lie between.", "The hybrid's gaps of these glasses can miss those of real films by about 2 eV either way. Silica's is 9.9 eV against a measured 8.9 (Afanas'ev and Stesmans, 2000), and MgO's barriers on GaN are 2.3 eV for holes and 0.1 for electrons, against a measured 1.2 and 2.8 (Supardan and colleagues, 2019)."], "caution": "Some of these results are doubtful; see the notes after them.", "quench_ps": 13.8, "partly_crystallised": true, "strongest_bragg_peak_of_the_cations": 0.723, "barriers_ev": {"electrons": -0.364, "holes": 2.689}, "r2scan_gap_at_one_k_point_ev": 1.707, "largest_force_left_ev_angstrom": 0.835, "structure_from_learned_potential": {"lattice_angstrom": [[9.228, 5.328, 0.0], [-9.228, 5.328, 0.0], [0.0, 0.0, 45.068]], "sites_fractional": [["Si", 0.9988, 0.4978, 0.6087], ["Si", 0.1603, 0.829, 0.6082], ["Si", 0.0012, 0.9994, 0.609], ["Si", 0.1708, 0.3297, 0.608], ["Si", 0.3313, 0.6733, 0.6081], ["Si", 0.3358, 0.164, 0.6083], ["Si", 0.494, 0.5049, 0.6081], ["Si", 0.6624, 0.8337, 0.6097], ["Si", 0.5056, 0.0052, 0.6079], ["Si", 0.6644, 0.339, 0.6071], ["Si", 0.8267, 0.6673, 0.6082], ["Si", 0.8371, 0.1678, 0.6085], ["C", 0.1626, 0.6651, 0.5941], ["C", 0.3328, 0.9961, 0.5946], ["C", 0.1682, 0.1635, 0.5939], ["C", 0.3296, 0.5035, 0.5941], ["C", 0.5004, 0.8365, 0.5941], ["C", 0.497, 0.3366, 0.5942], ["C", 0.6628, 0.6683, 0.5942], ["C", 0.8326, 0.9991, 0.5952], ["C", 0.6703, 0.1722, 0.5944], ["C", 0.8339, 0.5028, 0.5945], ["C", 0.9964, 0.8318, 0.5943], ["C", 0.0027, 0.3333, 0.5947], ["Si", 0.1658, 0.6662, 0.5523], ["Si", 0.333, 0.9989, 0.5525], ["Si", 0.1668, 0.1658, 0.5523], ["Si", 0.3325, 0.5007, 0.5523], ["Si", 0.5003, 0.8339, 0.5523], ["Si", 0.4991, 0.334, 0.5523], ["Si", 0.666, 0.6672, 0.5524], ["Si", 0.833, 0.9996, 0.5529], ["Si", 0.6675, 0.1676, 0.5523], ["Si", 0.8337, 0.5008, 0.5524], ["Si", 0.9993, 0.8331, 0.5524], ["Si", 0.0006, 0.3334, 0.5525], ["C", 0.1667, 0.5, 0.5383], ["C", 0.3333, 0.8333, 0.5383], ["C", 0.1667, 1.0, 0.5383], ["C", 0.3333, 0.3333, 0.5383], ["C", 0.5, 0.6667, 0.5383], ["C", 0.5, 0.1667, 0.5383], ["C", 0.6667, 0.5, 0.5383], ["C", 0.8333, 0.8333, 0.5383], ["C", 0.6667, 1.0, 0.5383], ["C", 0.8333, 0.3333, 0.5383], ["C", 0.0, 0.6667, 0.5383], ["C", 0.0, 0.1667, 0.5383], ["Si", 0.1667, 0.5, 0.4963], ["Si", 0.3333, 0.8333, 0.4963], ["Si", 0.1667, 1.0, 0.4963], ["Si", 0.3333, 0.3333, 0.4963], ["Si", 0.5, 0.6667, 0.4963], ["Si", 0.5, 0.1667, 0.4963], ["Si", 0.6667, 0.5, 0.4963], ["Si", 0.8333, 0.8333, 0.4963], ["Si", 0.6667, 1.0, 0.4963], ["Si", 0.8333, 0.3333, 0.4963], ["Si", 0.0, 0.6667, 0.4963], ["Si", 0.0, 0.1667, 0.4963], ["C", 0.1667, 0.6667, 0.4823], ["C", 0.3333, 0.0, 0.4823], ["C", 0.1667, 0.1667, 0.4823], ["C", 0.3333, 0.5, 0.4823], ["C", 0.5, 0.8333, 0.4823], ["C", 0.5, 0.3333, 0.4823], ["C", 0.6667, 0.6667, 0.4823], ["C", 0.8333, 0.0, 0.4823], ["C", 0.6667, 0.1667, 0.4823], ["C", 0.8333, 0.5, 0.4823], ["C", 0.0, 0.8333, 0.4823], ["C", 0.0, 0.3333, 0.4823], ["Si", 0.1667, 0.6667, 0.4404], ["Si", 0.3333, 0.0, 0.4404], ["Si", 0.1667, 0.1667, 0.4404], ["Si", 0.3333, 0.5, 0.4404], ["Si", 0.5, 0.8333, 0.4404], ["Si", 0.5, 0.3333, 0.4404], ["Si", 0.6667, 0.6667, 0.4404], ["Si", 0.8333, 0.0, 0.4404], ["Si", 0.6667, 0.1667, 0.4404], ["Si", 0.8333, 0.5, 0.4404], ["Si", 0.0, 0.8333, 0.4404], ["Si", 0.0, 0.3333, 0.4404], ["C", 1.0, 0.5, 0.4266], ["C", 0.1667, 0.8333, 0.4266], ["C", 0.0, 0.0, 0.4266], ["C", 0.1667, 0.3333, 0.4266], ["C", 0.3333, 0.6667, 0.4266], ["C", 0.3333, 0.1667, 0.4266], ["C", 0.5, 0.5, 0.4266], ["C", 0.6667, 0.8333, 0.4266], ["C", 0.5, 1.0, 0.4266], ["C", 0.6667, 0.3333, 0.4266], ["C", 0.8333, 0.6667, 0.4266], ["C", 0.8333, 0.1667, 0.4266], ["Si", 1.0, 0.5, 0.3846], ["Si", 0.1667, 0.8333, 0.3846], ["Si", 0.0, 0.0, 0.3846], ["Si", 0.1667, 0.3333, 0.3846], ["Si", 0.3333, 0.6667, 0.3846], ["Si", 0.3333, 0.1667, 0.3846], ["Si", 0.5, 0.5, 0.3846], ["Si", 0.6667, 0.8333, 0.3846], ["Si", 0.5, 1.0, 0.3846], ["Si", 0.6667, 0.3333, 0.3846], ["Si", 0.8333, 0.6667, 0.3846], ["Si", 0.8333, 0.1667, 0.3846], ["C", 0.1667, 0.6667, 0.3706], ["C", 0.3333, 0.0, 0.3706], ["C", 0.1667, 0.1667, 0.3706], ["C", 0.3333, 0.5, 0.3706], ["C", 0.5, 0.8333, 0.3706], ["C", 0.5, 0.3333, 0.3706], ["C", 0.6667, 0.6667, 0.3706], ["C", 0.8333, 0.0, 0.3706], ["C", 0.6667, 0.1667, 0.3706], ["C", 0.8333, 0.5, 0.3706], ["C", 0.0, 0.8333, 0.3706], ["C", 0.0, 0.3333, 0.3706], ["H", 0.1667, 0.6667, 0.3469], ["H", 0.3333, 0.0, 0.3469], ["H", 0.1667, 0.1667, 0.3469], ["H", 0.3333, 0.5, 0.3469], ["H", 0.5, 0.8333, 0.3469], ["H", 0.5, 0.3333, 0.3469], ["H", 0.6667, 0.6667, 0.3469], ["H", 0.8333, 0.0, 0.3469], ["H", 0.6667, 0.1667, 0.3469], ["H", 0.8333, 0.5, 0.3469], ["H", 0.0, 0.8333, 0.3469], ["H", 0.0, 0.3333, 0.3469], ["Si", 0.0054, 0.5055, 0.9991], ["Si", 0.1634, 0.8368, 0.0003], ["Si", 0.0025, 0.003, 0.9992], ["Si", 0.1725, 0.3419, 0.001], ["Si", 0.3368, 0.6756, 0.0019], ["Si", 0.3345, 0.1713, 0.9976], ["Si", 0.5035, 0.509, 0.999], ["Si", 0.6733, 0.8427, 0.0009], ["Si", 0.5039, 0.0077, 0.9995], ["Si", 0.669, 0.3404, 0.9993], ["Si", 0.8363, 0.6702, 0.9995], ["Si", 0.8423, 0.1727, 0.9995], ["C", 0.1683, 0.6717, 0.0145], ["C", 0.3353, 0.005, 0.013], ["C", 0.1697, 0.1714, 0.0133], ["C", 0.3385, 0.5078, 0.0143], ["C", 0.505, 0.8418, 0.0142], ["C", 0.5009, 0.3392, 0.0126], ["C", 0.6698, 0.672, 0.0136], ["C", 0.8385, 0.0064, 0.0145], ["C", 0.6718, 0.1729, 0.0127], ["C", 0.8367, 0.504, 0.0135], ["C", 0.999, 0.8364, 0.0143], ["C", 0.0044, 0.3391, 0.014], ["Si", 0.1664, 0.6672, 0.056], ["Si", 0.3337, 0.0011, 0.0553], ["Si", 0.1673, 0.1671, 0.0554], ["Si", 0.3344, 0.501, 0.0561], ["Si", 0.5009, 0.8352, 0.056], ["Si", 0.4998, 0.3343, 0.0551], ["Si", 0.6672, 0.6672, 0.0556], ["Si", 0.8345, 0.0012, 0.0559], ["Si", 0.6676, 0.1677, 0.0553], ["Si", 0.834, 0.5007, 0.0555], ["Si", 0.9995, 0.8337, 0.0558], ["Si", 0.0004, 0.3341, 0.0558], ["C", 0.1667, 0.5, 0.0697], ["C", 0.3333, 0.8333, 0.0697], ["C", 0.1667, 1.0, 0.0697], ["C", 0.3333, 0.3333, 0.0697], ["C", 0.5, 0.6667, 0.0697], ["C", 0.5, 0.1667, 0.0697], ["C", 0.6667, 0.5, 0.0697], ["C", 0.8333, 0.8333, 0.0697], ["C", 0.6667, 1.0, 0.0697], ["C", 0.8333, 0.3333, 0.0697], ["C", 0.0, 0.6667, 0.0697], ["C", 0.0, 0.1667, 0.0697], ["Si", 0.1667, 0.5, 0.1117], ["Si", 0.3333, 0.8333, 0.1117], ["Si", 0.1667, 1.0, 0.1117], ["Si", 0.3333, 0.3333, 0.1117], ["Si", 0.5, 0.6667, 0.1117], ["Si", 0.5, 0.1667, 0.1117], ["Si", 0.6667, 0.5, 0.1117], ["Si", 0.8333, 0.8333, 0.1117], ["Si", 0.6667, 1.0, 0.1117], ["Si", 0.8333, 0.3333, 0.1117], ["Si", 0.0, 0.6667, 0.1117], ["Si", 0.0, 0.1667, 0.1117], ["C", 0.1667, 0.6667, 0.1257], ["C", 0.3333, 0.0, 0.1257], ["C", 0.1667, 0.1667, 0.1257], ["C", 0.3333, 0.5, 0.1257], ["C", 0.5, 0.8333, 0.1257], ["C", 0.5, 0.3333, 0.1257], ["C", 0.6667, 0.6667, 0.1257], ["C", 0.8333, 0.0, 0.1257], ["C", 0.6667, 0.1667, 0.1257], ["C", 0.8333, 0.5, 0.1257], ["C", 0.0, 0.8333, 0.1257], ["C", 0.0, 0.3333, 0.1257], ["Si", 0.1667, 0.6667, 0.1676], ["Si", 0.3333, 0.0, 0.1676], ["Si", 0.1667, 0.1667, 0.1676], ["Si", 0.3333, 0.5, 0.1676], ["Si", 0.5, 0.8333, 0.1676], ["Si", 0.5, 0.3333, 0.1676], ["Si", 0.6667, 0.6667, 0.1676], ["Si", 0.8333, 0.0, 0.1676], ["Si", 0.6667, 0.1667, 0.1676], ["Si", 0.8333, 0.5, 0.1676], ["Si", 0.0, 0.8333, 0.1676], ["Si", 0.0, 0.3333, 0.1676], ["C", 1.0, 0.5, 0.1815], ["C", 0.1667, 0.8333, 0.1815], ["C", 0.0, 0.0, 0.1815], ["C", 0.1667, 0.3333, 0.1815], ["C", 0.3333, 0.6667, 0.1815], ["C", 0.3333, 0.1667, 0.1815], ["C", 0.5, 0.5, 0.1815], ["C", 0.6667, 0.8333, 0.1815], ["C", 0.5, 1.0, 0.1815], ["C", 0.6667, 0.3333, 0.1815], ["C", 0.8333, 0.6667, 0.1815], ["C", 0.8333, 0.1667, 0.1815], ["Si", 1.0, 0.5, 0.2235], ["Si", 0.1667, 0.8333, 0.2235], ["Si", 0.0, 0.0, 0.2235], ["Si", 0.1667, 0.3333, 0.2235], ["Si", 0.3333, 0.6667, 0.2235], ["Si", 0.3333, 0.1667, 0.2235], ["Si", 0.5, 0.5, 0.2235], ["Si", 0.6667, 0.8333, 0.2235], ["Si", 0.5, 1.0, 0.2235], ["Si", 0.6667, 0.3333, 0.2235], ["Si", 0.8333, 0.6667, 0.2235], ["Si", 0.8333, 0.1667, 0.2235], ["C", 0.1667, 0.6667, 0.2375], ["C", 0.3333, 0.0, 0.2375], ["C", 0.1667, 0.1667, 0.2375], ["C", 0.3333, 0.5, 0.2375], ["C", 0.5, 0.8333, 0.2375], ["C", 0.5, 0.3333, 0.2375], ["C", 0.6667, 0.6667, 0.2375], ["C", 0.8333, 0.0, 0.2375], ["C", 0.6667, 0.1667, 0.2375], ["C", 0.8333, 0.5, 0.2375], ["C", 0.0, 0.8333, 0.2375], ["C", 0.0, 0.3333, 0.2375], ["H", 0.1667, 0.6667, 0.2612], ["H", 0.3333, 0.0, 0.2612], ["H", 0.1667, 0.1667, 0.2612], ["H", 0.3333, 0.5, 0.2612], ["H", 0.5, 0.8333, 0.2612], ["H", 0.5, 0.3333, 0.2612], ["H", 0.6667, 0.6667, 0.2612], ["H", 0.8333, 0.0, 0.2612], ["H", 0.6667, 0.1667, 0.2612], ["H", 0.8333, 0.5, 0.2612], ["H", 0.0, 0.8333, 0.2612], ["H", 0.0, 0.3333, 0.2612], ["O", 0.0065, 0.1258, 0.6969], ["Sm", 0.3091, 0.0313, 0.8645], ["Sm", 0.8469, 0.4861, 0.9326], ["O", 0.6661, 0.3453, 0.963], ["O", 0.2396, 0.5075, 0.697], ["O", 0.6508, 0.8284, 0.6461], ["Sm", 0.1446, 0.5762, 0.8644], ["O", 0.7734, 0.4626, 0.6991], ["O", 0.9229, 0.5079, 0.8822], ["Sm", 0.5014, 0.2131, 0.9278], ["O", 0.4298, 0.5473, 0.7568], ["O", 0.1458, 0.8121, 0.6448], ["O", 0.8105, 0.6639, 0.6449], ["O", 0.2663, 0.8107, 0.8492], ["Sm", 0.6902, 0.9934, 0.8016], ["O", 0.0044, 0.0055, 0.9634], ["O", 0.686, 0.004, 0.8503], ["Sm", 0.5887, 0.461, 0.6773], ["Sm", 0.2545, 0.8184, 0.7985], ["O", 0.2578, 0.3452, 0.8102], ["Sm", 0.9384, 0.158, 0.7395], ["O", 0.4716, 0.8932, 0.7829], ["Sm", 0.3058, 0.3465, 0.8629], ["O", 0.1826, 0.3585, 0.9647], ["O", 0.1811, 0.3139, 0.6439], ["O", 0.8351, 0.7181, 0.7598], ["O", 0.1384, 0.094, 0.8555], ["O", 0.744, 0.1565, 0.7665], ["Sc", 0.8603, 0.8006, 0.8003], ["Sm", 0.5472, 0.9633, 0.7371], ["O", 0.3965, 0.3232, 0.7045], ["O", 0.3687, 0.1058, 0.8186], ["O", 0.0055, 0.9946, 0.6452], ["O", 0.2043, 0.3543, 0.903], ["O", 0.1825, 0.7505, 0.7509], ["O", 0.1505, 0.8331, 0.9646], ["O", 0.7079, 0.3364, 0.8374], ["O", 0.6823, 0.8524, 0.9646], ["O", 0.482, 0.5199, 0.6442], ["O", 0.5381, 0.4656, 0.8324], ["Sm", 0.7285, 0.3281, 0.7386], ["Sc", 0.0963, 0.387, 0.8029], ["O", 0.3394, 0.1734, 0.9613], ["Sm", 0.8092, 0.2573, 0.8691], ["O", 0.1695, 0.143, 0.7545], ["Sm", 0.0498, 0.1797, 0.9352], ["Sm", 0.2457, 0.5889, 0.7404], ["O", 0.6114, 0.6599, 0.6997], ["O", 0.5687, 0.1423, 0.7121], ["Sm", 0.0803, 0.8781, 0.7394], ["Sm", 0.2055, 0.141, 0.6783], ["O", 0.0082, 0.507, 0.9631], ["Sm", 0.0456, 0.344, 0.6742], ["Sc", 0.3713, 0.3297, 0.7462], ["O", 0.5068, 0.0109, 0.962], ["Sm", 0.9555, 0.6468, 0.6738], ["O", 0.8272, 0.6612, 0.9629], ["Sm", 0.7386, 0.5419, 0.8628], ["Sc", 0.6797, 0.6875, 0.939], ["O", 0.4189, 0.7958, 0.705], ["Sm", 0.3399, 0.9043, 0.6727], ["Sm", 0.6975, 0.2116, 0.6713], ["Sc", 0.6612, 0.7126, 0.7432], ["O", 0.3344, 0.6987, 0.6442], ["O", 0.9189, 0.0236, 0.8077], ["O", 0.2245, 0.596, 0.8033], ["O", 0.8432, 0.7655, 0.8456], ["O", 0.5869, 0.785, 0.9108], ["O", 0.8788, 0.091, 0.9], ["O", 0.0209, 0.3476, 0.845], ["Sm", 0.3066, 0.8342, 0.9383], ["O", 0.9945, 0.4904, 0.6456], ["O", 0.4321, 0.9884, 0.9011], ["Sm", 0.8278, 0.895, 0.6788], ["O", 0.4174, 0.2462, 0.8851], ["O", 0.5059, 0.5299, 0.9617], ["O", 0.0709, 0.3779, 0.7592], ["O", 0.547, 0.3338, 0.767], ["Sm", 0.9, 0.9889, 0.8595], ["Sm", 0.6891, 0.0223, 0.9323], ["O", 0.8576, 0.1694, 0.9629], ["O", 0.8467, 0.1741, 0.6451], ["O", 0.5257, 0.0238, 0.6445], ["O", 0.6956, 0.5539, 0.9085], ["O", 0.0806, 0.8779, 0.7937], ["O", 0.6548, 0.7715, 0.7931], ["O", 0.3479, 0.153, 0.6441], ["O", 0.8693, 0.2754, 0.7085], ["O", 0.3765, 0.5958, 0.8551], ["Sc", 0.5456, 0.3032, 0.8115], ["O", 0.9372, 0.8002, 0.7016], ["Sm", 0.3266, 0.5298, 0.9334], ["Sm", 0.4747, 0.8165, 0.8746], ["Sm", 0.1632, 0.1064, 0.8031], ["O", 0.3396, 0.6862, 0.9657], ["O", 0.7355, 0.9253, 0.7324], ["O", 0.6595, 0.3501, 0.6433], ["Sc", 0.4356, 0.6502, 0.6754], ["Sm", 0.4438, 0.5866, 0.8076], ["O", 0.717, 0.2451, 0.9124], ["O", 0.2681, 0.669, 0.9048], ["O", 0.2361, 0.9794, 0.7028]]}, "structure_after_r2scan": {"lattice_angstrom": [[9.228, 5.328, 0.0], [-9.228, 5.328, 0.0], [0.0, 0.0, 45.068]], "sites_fractional": [["Si", 0.9993, 0.4966, 0.6081], ["Si", 0.1578, 0.8295, 0.6079], ["Si", 0.9989, 0.9986, 0.6072], ["Si", 0.1724, 0.3296, 0.6065], ["Si", 0.3299, 0.6691, 0.6067], ["Si", 0.3349, 0.1667, 0.6093], ["Si", 0.4959, 0.5037, 0.6068], ["Si", 0.6586, 0.8312, 0.6079], ["Si", 0.5061, 0.0066, 0.6074], ["Si", 0.6659, 0.3397, 0.6069], ["Si", 0.8275, 0.6711, 0.6066], ["Si", 0.8373, 0.1661, 0.608], ["C", 0.1621, 0.6654, 0.594], ["C", 0.3322, 0.9982, 0.5955], ["C", 0.1677, 0.1622, 0.5933], ["C", 0.3314, 0.5029, 0.593], ["C", 0.4977, 0.8363, 0.5935], ["C", 0.4973, 0.3352, 0.5942], ["C", 0.6621, 0.6678, 0.593], ["C", 0.8299, 0.9972, 0.5944], ["C", 0.6712, 0.1728, 0.5942], ["C", 0.8346, 0.5041, 0.5945], ["C", 0.9967, 0.8327, 0.5931], ["C", 0.0027, 0.3324, 0.5942], ["Si", 0.1655, 0.6662, 0.5521], ["Si", 0.3327, 0.9993, 0.5527], ["Si", 0.1671, 0.1654, 0.552], ["Si", 0.333, 0.5006, 0.5517], ["Si", 0.4997, 0.8339, 0.5519], ["Si", 0.4989, 0.3334, 0.5522], ["Si", 0.6659, 0.6671, 0.5517], ["Si", 0.8325, 0.9992, 0.5524], ["Si", 0.6677, 0.1677, 0.5522], ["Si", 0.834, 0.501, 0.5522], ["Si", 0.9996, 0.8332, 0.5518], ["Si", 0.0005, 0.3331, 0.5523], ["C", 0.1667, 0.5, 0.5383], ["C", 0.3333, 0.8333, 0.5383], ["C", 0.1667, 1.0, 0.5383], ["C", 0.3333, 0.3333, 0.5383], ["C", 0.5, 0.6667, 0.5383], ["C", 0.5, 0.1667, 0.5383], ["C", 0.6667, 0.5, 0.5383], ["C", 0.8333, 0.8333, 0.5383], ["C", 0.6667, 1.0, 0.5383], ["C", 0.8333, 0.3333, 0.5383], ["C", 0.0, 0.6667, 0.5383], ["C", 0.0, 0.1667, 0.5383], ["Si", 0.1667, 0.5, 0.4963], ["Si", 0.3333, 0.8333, 0.4963], ["Si", 0.1667, 1.0, 0.4963], ["Si", 0.3333, 0.3333, 0.4963], ["Si", 0.5, 0.6667, 0.4963], ["Si", 0.5, 0.1667, 0.4963], ["Si", 0.6667, 0.5, 0.4963], ["Si", 0.8333, 0.8333, 0.4963], ["Si", 0.6667, 1.0, 0.4963], ["Si", 0.8333, 0.3333, 0.4963], ["Si", 0.0, 0.6667, 0.4963], ["Si", 0.0, 0.1667, 0.4963], ["C", 0.1667, 0.6667, 0.4823], ["C", 0.3333, 0.0, 0.4823], ["C", 0.1667, 0.1667, 0.4823], ["C", 0.3333, 0.5, 0.4823], ["C", 0.5, 0.8333, 0.4823], ["C", 0.5, 0.3333, 0.4823], ["C", 0.6667, 0.6667, 0.4823], ["C", 0.8333, 0.0, 0.4823], ["C", 0.6667, 0.1667, 0.4823], ["C", 0.8333, 0.5, 0.4823], ["C", 0.0, 0.8333, 0.4823], ["C", 0.0, 0.3333, 0.4823], ["Si", 0.1667, 0.6667, 0.4404], ["Si", 0.3333, 0.0, 0.4404], ["Si", 0.1667, 0.1667, 0.4404], ["Si", 0.3333, 0.5, 0.4404], ["Si", 0.5, 0.8333, 0.4404], ["Si", 0.5, 0.3333, 0.4404], ["Si", 0.6667, 0.6667, 0.4404], ["Si", 0.8333, 0.0, 0.4404], ["Si", 0.6667, 0.1667, 0.4404], ["Si", 0.8333, 0.5, 0.4404], ["Si", 0.0, 0.8333, 0.4404], ["Si", 0.0, 0.3333, 0.4404], ["C", 1.0, 0.5, 0.4266], ["C", 0.1667, 0.8333, 0.4266], ["C", 0.0, 0.0, 0.4266], ["C", 0.1667, 0.3333, 0.4266], ["C", 0.3333, 0.6667, 0.4266], ["C", 0.3333, 0.1667, 0.4266], ["C", 0.5, 0.5, 0.4266], ["C", 0.6667, 0.8333, 0.4266], ["C", 0.5, 1.0, 0.4266], ["C", 0.6667, 0.3333, 0.4266], ["C", 0.8333, 0.6667, 0.4266], ["C", 0.8333, 0.1667, 0.4266], ["Si", 1.0, 0.5, 0.3846], ["Si", 0.1667, 0.8333, 0.3846], ["Si", 0.0, 0.0, 0.3846], ["Si", 0.1667, 0.3333, 0.3846], ["Si", 0.3333, 0.6667, 0.3846], ["Si", 0.3333, 0.1667, 0.3846], ["Si", 0.5, 0.5, 0.3846], ["Si", 0.6667, 0.8333, 0.3846], ["Si", 0.5, 1.0, 0.3846], ["Si", 0.6667, 0.3333, 0.3846], ["Si", 0.8333, 0.6667, 0.3846], ["Si", 0.8333, 0.1667, 0.3846], ["C", 0.1667, 0.6667, 0.3706], ["C", 0.3333, 0.0, 0.3706], ["C", 0.1667, 0.1667, 0.3706], ["C", 0.3333, 0.5, 0.3706], ["C", 0.5, 0.8333, 0.3706], ["C", 0.5, 0.3333, 0.3706], ["C", 0.6667, 0.6667, 0.3706], ["C", 0.8333, 0.0, 0.3706], ["C", 0.6667, 0.1667, 0.3706], ["C", 0.8333, 0.5, 0.3706], ["C", 0.0, 0.8333, 0.3706], ["C", 0.0, 0.3333, 0.3706], ["H", 0.1667, 0.6667, 0.3469], ["H", 0.3333, 0.0, 0.3469], ["H", 0.1667, 0.1667, 0.3469], ["H", 0.3333, 0.5, 0.3469], ["H", 0.5, 0.8333, 0.3469], ["H", 0.5, 0.3333, 0.3469], ["H", 0.6667, 0.6667, 0.3469], ["H", 0.8333, 0.0, 0.3469], ["H", 0.6667, 0.1667, 0.3469], ["H", 0.8333, 0.5, 0.3469], ["H", 0.0, 0.8333, 0.3469], ["H", 0.0, 0.3333, 0.3469], ["Si", 0.0081, 0.5036, 0.9997], ["Si", 0.1616, 0.8351, 0.0011], ["Si", 0.9991, 0.9966, 1.0], ["Si", 0.1699, 0.336, 0.0014], ["Si", 0.3377, 0.6696, 0.0023], ["Si", 0.3315, 0.1674, 0.9988], ["Si", 0.503, 0.5019, 0.0005], ["Si", 0.6705, 0.8349, 0.0014], ["Si", 0.5, 0.0026, 0.0007], ["Si", 0.6691, 0.3349, 0.0008], ["Si", 0.8372, 0.6657, 0.0], ["Si", 0.838, 0.1675, 1.0], ["C", 0.1703, 0.6704, 0.0144], ["C", 0.3331, 0.0018, 0.0137], ["C", 0.1665, 0.1666, 0.0137], ["C", 0.3368, 0.5018, 0.0147], ["C", 0.5038, 0.8372, 0.0144], ["C", 0.5005, 0.3339, 0.0135], ["C", 0.6697, 0.6669, 0.0141], ["C", 0.8354, 0.0013, 0.0145], ["C", 0.6693, 0.1674, 0.0135], ["C", 0.8378, 0.5003, 0.0138], ["C", 0.9974, 0.8323, 0.0151], ["C", 0.0024, 0.3348, 0.014], ["Si", 0.1669, 0.6672, 0.056], ["Si", 0.3332, 0.0004, 0.0557], ["Si", 0.1665, 0.1662, 0.0556], ["Si", 0.334, 0.5, 0.0563], ["Si", 0.5007, 0.8344, 0.0562], ["Si", 0.4996, 0.3332, 0.0556], ["Si", 0.6675, 0.6666, 0.0559], ["Si", 0.8339, 0.0003, 0.056], ["Si", 0.6672, 0.1665, 0.0557], ["Si", 0.8344, 0.5002, 0.0557], ["Si", 0.999, 0.8329, 0.0562], ["Si", 0.9999, 0.3333, 0.0558], ["C", 0.1667, 0.5, 0.0697], ["C", 0.3333, 0.8333, 0.0697], ["C", 0.1667, 1.0, 0.0697], ["C", 0.3333, 0.3333, 0.0697], ["C", 0.5, 0.6667, 0.0697], ["C", 0.5, 0.1667, 0.0697], ["C", 0.6667, 0.5, 0.0697], ["C", 0.8333, 0.8333, 0.0697], ["C", 0.6667, 1.0, 0.0697], ["C", 0.8333, 0.3333, 0.0697], ["C", 0.0, 0.6667, 0.0697], ["C", 0.0, 0.1667, 0.0697], ["Si", 0.1667, 0.5, 0.1117], ["Si", 0.3333, 0.8333, 0.1117], ["Si", 0.1667, 1.0, 0.1117], ["Si", 0.3333, 0.3333, 0.1117], ["Si", 0.5, 0.6667, 0.1117], ["Si", 0.5, 0.1667, 0.1117], ["Si", 0.6667, 0.5, 0.1117], ["Si", 0.8333, 0.8333, 0.1117], ["Si", 0.6667, 1.0, 0.1117], ["Si", 0.8333, 0.3333, 0.1117], ["Si", 0.0, 0.6667, 0.1117], ["Si", 0.0, 0.1667, 0.1117], ["C", 0.1667, 0.6667, 0.1257], ["C", 0.3333, 0.0, 0.1257], ["C", 0.1667, 0.1667, 0.1257], ["C", 0.3333, 0.5, 0.1257], ["C", 0.5, 0.8333, 0.1257], ["C", 0.5, 0.3333, 0.1257], ["C", 0.6667, 0.6667, 0.1257], ["C", 0.8333, 0.0, 0.1257], ["C", 0.6667, 0.1667, 0.1257], ["C", 0.8333, 0.5, 0.1257], ["C", 0.0, 0.8333, 0.1257], ["C", 0.0, 0.3333, 0.1257], ["Si", 0.1667, 0.6667, 0.1676], ["Si", 0.3333, 0.0, 0.1676], ["Si", 0.1667, 0.1667, 0.1676], ["Si", 0.3333, 0.5, 0.1676], ["Si", 0.5, 0.8333, 0.1676], ["Si", 0.5, 0.3333, 0.1676], ["Si", 0.6667, 0.6667, 0.1676], ["Si", 0.8333, 0.0, 0.1676], ["Si", 0.6667, 0.1667, 0.1676], ["Si", 0.8333, 0.5, 0.1676], ["Si", 0.0, 0.8333, 0.1676], ["Si", 0.0, 0.3333, 0.1676], ["C", 1.0, 0.5, 0.1815], ["C", 0.1667, 0.8333, 0.1815], ["C", 0.0, 0.0, 0.1815], ["C", 0.1667, 0.3333, 0.1815], ["C", 0.3333, 0.6667, 0.1815], ["C", 0.3333, 0.1667, 0.1815], ["C", 0.5, 0.5, 0.1815], ["C", 0.6667, 0.8333, 0.1815], ["C", 0.5, 1.0, 0.1815], ["C", 0.6667, 0.3333, 0.1815], ["C", 0.8333, 0.6667, 0.1815], ["C", 0.8333, 0.1667, 0.1815], ["Si", 1.0, 0.5, 0.2235], ["Si", 0.1667, 0.8333, 0.2235], ["Si", 0.0, 0.0, 0.2235], ["Si", 0.1667, 0.3333, 0.2235], ["Si", 0.3333, 0.6667, 0.2235], ["Si", 0.3333, 0.1667, 0.2235], ["Si", 0.5, 0.5, 0.2235], ["Si", 0.6667, 0.8333, 0.2235], ["Si", 0.5, 1.0, 0.2235], ["Si", 0.6667, 0.3333, 0.2235], ["Si", 0.8333, 0.6667, 0.2235], ["Si", 0.8333, 0.1667, 0.2235], ["C", 0.1667, 0.6667, 0.2375], ["C", 0.3333, 0.0, 0.2375], ["C", 0.1667, 0.1667, 0.2375], ["C", 0.3333, 0.5, 0.2375], ["C", 0.5, 0.8333, 0.2375], ["C", 0.5, 0.3333, 0.2375], ["C", 0.6667, 0.6667, 0.2375], ["C", 0.8333, 0.0, 0.2375], ["C", 0.6667, 0.1667, 0.2375], ["C", 0.8333, 0.5, 0.2375], ["C", 0.0, 0.8333, 0.2375], ["C", 0.0, 0.3333, 0.2375], ["H", 0.1667, 0.6667, 0.2612], ["H", 0.3333, 0.0, 0.2612], ["H", 0.1667, 0.1667, 0.2612], ["H", 0.3333, 0.5, 0.2612], ["H", 0.5, 0.8333, 0.2612], ["H", 0.5, 0.3333, 0.2612], ["H", 0.6667, 0.6667, 0.2612], ["H", 0.8333, 0.0, 0.2612], ["H", 0.6667, 0.1667, 0.2612], ["H", 0.8333, 0.5, 0.2612], ["H", 0.0, 0.8333, 0.2612], ["H", 0.0, 0.3333, 0.2612], ["O", 0.9886, 0.1079, 0.6945], ["Sm", 0.3018, 0.9982, 0.8678], ["Sm", 0.8508, 0.4642, 0.9327], ["O", 0.6694, 0.3345, 0.9646], ["O", 0.269, 0.5059, 0.6939], ["O", 0.6359, 0.8197, 0.6443], ["Sm", 0.13, 0.5271, 0.8661], ["O", 0.7317, 0.4357, 0.6989], ["O", 0.9034, 0.4656, 0.8802], ["Sm", 0.5004, 0.2092, 0.9303], ["O", 0.4317, 0.5129, 0.7551], ["O", 0.1395, 0.8178, 0.6446], ["O", 0.8132, 0.6824, 0.6429], ["O", 0.2551, 0.7733, 0.8528], ["Sm", 0.6916, 0.9569, 0.7963], ["O", 0.9938, 0.9891, 0.9642], ["O", 0.6743, 0.9562, 0.8475], ["Sm", 0.5206, 0.3918, 0.6776], ["Sm", 0.2422, 0.7792, 0.8028], ["O", 0.2312, 0.2981, 0.8067], ["Sm", 0.924, 0.1401, 0.7383], ["O", 0.4588, 0.8403, 0.7845], ["Sm", 0.2684, 0.3014, 0.8615], ["O", 0.1785, 0.3474, 0.965], ["O", 0.1942, 0.3169, 0.6415], ["O", 0.813, 0.6442, 0.7575], ["O", 0.1121, 0.0388, 0.8593], ["O", 0.7738, 0.1773, 0.7725], ["Sc", 0.8339, 0.7297, 0.8016], ["Sm", 0.4642, 0.9417, 0.7383], ["O", 0.3325, 0.2659, 0.708], ["O", 0.3406, 0.0444, 0.8188], ["O", 0.9978, 0.9904, 0.6431], ["O", 0.1732, 0.3447, 0.9004], ["O", 0.2072, 0.7411, 0.7513], ["O", 0.1425, 0.8345, 0.9655], ["O", 0.6709, 0.2691, 0.8367], ["O", 0.6735, 0.8319, 0.965], ["O", 0.4892, 0.5168, 0.6429], ["O", 0.5042, 0.4019, 0.8286], ["Sm", 0.7303, 0.3373, 0.7429], ["Sc", 0.0691, 0.343, 0.8009], ["O", 0.3308, 0.171, 0.9625], ["Sm", 0.7961, 0.2066, 0.8683], ["O", 0.131, 0.0781, 0.7552], ["Sm", 0.0331, 0.1638, 0.9357], ["Sm", 0.2643, 0.5696, 0.7386], ["O", 0.6143, 0.6413, 0.6985], ["O", 0.5905, 0.1427, 0.7152], ["Sm", 0.0671, 0.8381, 0.7418], ["Sm", 0.1712, 0.0653, 0.6802], ["O", 0.0251, 0.5117, 0.9636], ["Sm", 0.0617, 0.339, 0.6735], ["Sc", 0.324, 0.2815, 0.7498], ["O", 0.4953, 0.0027, 0.9633], ["Sm", 0.9166, 0.611, 0.6727], ["O", 0.8325, 0.6537, 0.9633], ["Sm", 0.6849, 0.4626, 0.8653], ["Sc", 0.6795, 0.6657, 0.9408], ["O", 0.4414, 0.7894, 0.704], ["Sm", 0.3395, 0.8723, 0.6695], ["Sm", 0.708, 0.2148, 0.6728], ["Sc", 0.6514, 0.6818, 0.7437], ["O", 0.329, 0.681, 0.6431], ["O", 0.893, 0.9455, 0.8117], ["O", 0.191, 0.5477, 0.8078], ["O", 0.8017, 0.6864, 0.8452], ["O", 0.6016, 0.7563, 0.9085], ["O", 0.8582, 0.0598, 0.8996], ["O", 0.0126, 0.2926, 0.8437], ["Sm", 0.2908, 0.8101, 0.9399], ["O", 0.995, 0.4847, 0.6451], ["O", 0.4432, 0.9659, 0.9023], ["Sm", 0.8142, 0.8769, 0.6764], ["O", 0.4151, 0.2337, 0.8838], ["O", 0.5079, 0.5136, 0.9635], ["O", 0.109, 0.3499, 0.7569], ["O", 0.4988, 0.2651, 0.7661], ["Sm", 0.8592, 0.9124, 0.8632], ["Sm", 0.6689, 0.995, 0.933], ["O", 0.8469, 0.1623, 0.9632], ["O", 0.8495, 0.1667, 0.6444], ["O", 0.5269, 0.0255, 0.644], ["O", 0.6694, 0.5068, 0.9127], ["O", 0.0521, 0.815, 0.7944], ["O", 0.6454, 0.7178, 0.7909], ["O", 0.3502, 0.1676, 0.646], ["O", 0.8934, 0.3073, 0.7109], ["O", 0.3708, 0.5557, 0.8555], ["Sc", 0.5154, 0.2404, 0.8099], ["O", 0.9709, 0.8173, 0.6973], ["Sm", 0.3319, 0.5099, 0.9329], ["Sm", 0.4688, 0.7842, 0.8739], ["Sm", 0.1307, 0.0498, 0.8056], ["O", 0.3486, 0.6748, 0.9658], ["O", 0.731, 0.9017, 0.7415], ["O", 0.6673, 0.356, 0.6432], ["Sc", 0.4568, 0.6489, 0.6723], ["Sm", 0.429, 0.5458, 0.8071], ["O", 0.7122, 0.2262, 0.9124], ["O", 0.2647, 0.6457, 0.9056], ["O", 0.2726, 0.9507, 0.7096]]}, "definitions": "The barrier for holes is the channel's valence edge less the insulator's, and that for electrons is the insulator's conduction edge less the channel's. By our own rule, the glass's valence edge passes over one filled level for every 20 anions, which in oxides usually puts it 0.2 to 0.7 eV under the highest, and with nitrogen can put it further. Its conduction edge passes over up to as many empty levels that are spread over fewer than ten atoms.", "notes_on_the_results": {"caveats": ["Half or more of this design's stacks partly crystallised, so its mean barriers aren't those of a wholly amorphous insulator."]}, "run_times": ["r²SCAN and HSE06 on the channel's crystal in our DFT code (8 atoms): 8 s on 16 vCPUs (Intel Xeon).", "melt, quench and vibrations of the glass with PET-MAD, 6 runs (100 atoms): 2,267 to 2,489 s each on 4 vCPUs (AMD EPYC).", "r²SCAN relaxation of the glass in our DFT code, 6 runs (100 atoms): 123 to 608 s each on 16 vCPUs (AMD EPYC, Intel Xeon).", "levels of the glass in our DFT code, once with HSE06 and twice with dielectric-dependent PBE0, 6 runs (100 atoms): 244 to 701 s each on 16 vCPUs (AMD EPYC, Intel Xeon).", "melt and quench of the insulator on the channel with PET-MAD, 10 runs (270 atoms): 1,084 to 4,039 s each on 16 vCPUs (AMD EPYC).", "r²SCAN relaxation of the stack in our DFT code, 10 runs (366 atoms): 302 to 954 s each on 16 vCPUs (AMD EPYC, Intel Xeon)."]}